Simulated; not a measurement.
{"material": "amorphous Sc₀.₈Zr₀.₂O₁.₆ on monolayer WSe₂", "family": "amorphous insulators on monolayer channels", "design": {"channel": "WSe2", "host": "Sc", "guest": "Zr", "share": 0.2, "nitrogen": 0}, "what": "one cell of amorphous Sc₀.₈Zr₀.₂O₁.₆", "formula": "Sc32Zr8O64", "method": "Quenched from the melt with the learned potential PET-MAD, which also gave the vibrations, and relaxed with its cell in r²SCAN (our DFT code). The gap with vibrations is from one snapshot, so its difference from the gap at rest is noisy. A gap is at Γ. It passes over one filled level for every 20 anions, and up to as many empty ones that are spread over fewer than ten atoms. Our DFT code is version 0.2.0, and VASP is version 6.6.1, in our patched build r10. PET-MAD gives forces in two ways, as the gradient of its energy and by a quicker direct prediction, which needn't agree with it. This cell was quenched with the gradient, and the glasses in the method's own check against measurements with the direct forces. The optical permittivity is from r²SCAN in VASP.", "check_against_measurements": {"summary": "This method failed its check, against 20 barriers for holes by photoemission on MoS₂ and WS₂ of one or more layers. A change of insulator was 1.31 eV off (root mean square), where 0.5 was allowed and predicting no change gives 1.28. The values were 1.0 eV off, and the worst, one each of TiO₂ and ZnO, 2.5 eV. Three changes of channel on silica were 0.95 eV off, against 0.57. Six conduction edges by internal photoemission were from 0.4 eV too low to 1.4 eV too high. These figures are from before hydrogen was tethered to the anions in the melt. The channel's gap, which the barrier for electrons subtracts, is unchecked, as are the density, the permittivity and the bonds.", "properties": {}}, "caveats": ["By our own rule, a cell is partly crystallised if its cations' strongest Bragg peak is over half a perfect crystal's. Glassy ones have 0.15 to 0.4 of it, and some lie between.", "The hybrid's gaps of these glasses can miss those of real films by about 2 eV either way. Silica's is 9.9 eV against a measured 8.9 (Afanas'ev and Stesmans, 2000)."], "quench_ps": 13.8, "partly_crystallised": false, "density_g_cm3": 4.107, "optical_permittivity_zz": 4.282, "gap_ev": {"r2scan": 4.245, "hse06": 5.401, "dielectric_dependent_pbe0": 6.004, "dielectric_dependent_pbe0_with_vibrations": 5.7}, "cations": {"Sc": {"anions_around": 6.062, "median_bond_angstrom": 2.117}, "Zr": {"anions_around": 6.25, "median_bond_angstrom": 2.103}}, "largest_force_left_ev_angstrom": 0.021, "structure_from_learned_potential": {"lattice_angstrom": [[10.892, 0.0, 0.0], [0.0, 10.892, 0.0], [0.0, 0.0, 10.892]], "sites_fractional": [["O", 0.5783, 0.9612, 0.3372], ["Sc", 0.0685, 0.222, 0.0497], ["Sc", 0.5771, 0.1964, 0.6218], ["Sc", 0.8708, 0.4444, 0.0597], ["O", 0.3784, 0.3867, 0.9057], ["O", 0.9447, 0.3432, 0.6514], ["O", 0.2849, 0.4184, 0.5337], ["Sc", 0.5292, 0.1286, 0.2933], ["Sc", 0.3361, 0.7866, 0.6748], ["Zr", 0.8052, 0.1727, 0.9192], ["O", 0.7358, 0.3236, 0.5424], ["O", 0.9665, 0.578, 0.1672], ["Sc", 0.5611, 0.6277, 0.7223], ["Sc", 0.5651, 0.3919, 0.9395], ["O", 0.6927, 0.8253, 0.524], ["O", 0.7162, 0.7683, 0.7689], ["O", 0.717, 0.5694, 0.6115], ["O", 0.5007, 0.4201, 0.3663], ["Sc", 0.0828, 0.4567, 0.2555], ["O", 0.0307, 0.4106, 0.4365], ["Sc", 0.0059, 0.9904, 0.7417], ["Sc", 0.8332, 0.1913, 0.2244], ["O", 0.2686, 0.4459, 0.2916], ["O", 0.6682, 0.7619, 0.2821], ["O", 0.5229, 0.3736, 0.6545], ["Zr", 0.5291, 0.7896, 0.4108], ["O", 0.0354, 0.1159, 0.5925], ["Zr", 0.8176, 0.6579, 0.2626], ["O", 0.8328, 0.7874, 0.0936], ["Sc", 0.3973, 0.8047, 0.9638], ["O", 0.3643, 0.2047, 0.2338], ["O", 0.906, 0.6618, 0.4372], ["Sc", 0.6501, 0.9111, 0.1386], ["O", 0.9114, 0.1133, 0.0621], ["O", 0.0874, 0.8105, 0.1234], ["O", 0.747, 0.5003, 0.3658], ["O", 0.7294, 0.3187, 0.0681], ["Sc", 0.3213, 0.348, 0.1001], ["O", 0.4582, 0.1651, 0.4747], ["O", 0.9845, 0.8357, 0.6135], ["O", 0.3878, 0.7064, 0.3229], ["Zr", 0.8802, 0.4723, 0.5236], ["Sc", 0.2489, 0.7329, 0.1871], ["O", 0.7847, 0.0071, 0.2233], ["Zr", 0.303, 0.5805, 0.4374], ["O", 0.1615, 0.4043, 0.75], ["Sc", 0.8568, 0.1818, 0.5841], ["O", 0.5733, 0.7952, 0.0181], ["O", 0.9571, 0.3245, 0.1929], ["Sc", 0.7139, 0.6901, 0.9524], ["O", 0.4407, 0.8954, 0.5458], ["O", 0.3404, 0.875, 0.1358], ["Sc", 0.3083, 0.0502, 0.5447], ["O", 0.4888, 0.798, 0.7719], ["O", 0.3698, 0.9938, 0.9332], ["O", 0.3781, 0.5762, 0.7414], ["O", 0.6066, 0.5558, 0.8817], ["O", 0.6685, 0.2417, 0.2889], ["O", 0.8642, 0.5744, 0.9275], ["Sc", 0.8208, 0.7243, 0.6258], ["O", 0.957, 0.5881, 0.667], ["O", 0.1846, 0.9343, 0.4416], ["O", 0.9929, 0.8301, 0.8557], ["O", 0.5162, 0.0619, 0.116], ["O", 0.1511, 0.6506, 0.338], ["Sc", 0.2685, 0.5613, 0.895], ["Sc", 0.9917, 0.4547, 0.8026], ["Sc", 0.9625, 0.9445, 0.1572], ["Sc", 0.9896, 0.7083, 0.0049], ["O", 0.0847, 0.0955, 0.873], ["O", 0.7048, 0.0174, 0.966], ["Sc", 0.605, 0.4593, 0.5118], ["Zr", 0.6314, 0.4142, 0.2276], ["O", 0.6305, 0.2337, 0.8615], ["Sc", 0.349, 0.3921, 0.7127], ["O", 0.8532, 0.097, 0.7591], ["Sc", 0.5441, 0.0758, 0.9245], ["O", 0.1025, 0.0772, 0.2009], ["O", 0.9395, 0.3201, 0.928], ["O", 0.1497, 0.3972, 0.082], ["Sc", 0.3163, 0.0521, 0.122], ["Zr", 0.2575, 0.0997, 0.8284], ["O", 0.2566, 0.1893, 0.0096], ["Sc", 0.0836, 0.7186, 0.7453], ["O", 0.7028, 0.0649, 0.5636], ["O", 0.2065, 0.1891, 0.4457], ["O", 0.4957, 0.411, 0.1087], ["O", 0.234, 0.9613, 0.6992], ["O", 0.5135, 0.0629, 0.7349], ["O", 0.3217, 0.6453, 0.0451], ["Sc", 0.3438, 0.3038, 0.3935], ["O", 0.2915, 0.204, 0.6794], ["O", 0.4848, 0.6341, 0.5282], ["O", 0.2513, 0.7529, 0.834], ["Sc", 0.7677, 0.9697, 0.406], ["Sc", 0.6049, 0.9132, 0.6725], ["Sc", 0.1228, 0.3001, 0.5879], ["O", 0.2045, 0.6948, 0.5688], ["O", 0.089, 0.5943, 0.8881], ["O", 0.953, 0.8961, 0.3473], ["Zr", 0.0685, 0.784, 0.4498], ["O", 0.8862, 0.132, 0.3993], ["O", 0.7229, 0.5536, 0.133], ["Sc", 0.0704, 0.0743, 0.3916]]}, "structure_after_r2scan": {"lattice_angstrom": [[11.058, -0.01, 0.135], [-0.01, 10.784, 0.001], [0.135, 0.001, 10.824]], "sites_fractional": [["O", 0.5837, 0.9608, 0.3392], ["Sc", 0.0726, 0.2228, 0.0464], ["Sc", 0.5745, 0.1981, 0.6136], ["Sc", 0.8748, 0.4405, 0.0644], ["O", 0.367, 0.3917, 0.9012], ["O", 0.9396, 0.3443, 0.6521], ["O", 0.2843, 0.4204, 0.5304], ["Sc", 0.5256, 0.1256, 0.2929], ["Sc", 0.336, 0.7841, 0.6768], ["Zr", 0.8084, 0.1702, 0.9276], ["O", 0.7322, 0.3227, 0.548], ["O", 0.9639, 0.5746, 0.169], ["Sc", 0.5598, 0.631, 0.72], ["Sc", 0.5472, 0.3948, 0.914], ["O", 0.6915, 0.8263, 0.5239], ["O", 0.7141, 0.7725, 0.7692], ["O", 0.7154, 0.5723, 0.6084], ["O", 0.5013, 0.4213, 0.3638], ["Sc", 0.0846, 0.4566, 0.254], ["O", 0.0304, 0.4122, 0.4377], ["Sc", 0.01, 0.9949, 0.7432], ["Sc", 0.8334, 0.1922, 0.2269], ["O", 0.2713, 0.4475, 0.2861], ["O", 0.6646, 0.7557, 0.282], ["O", 0.523, 0.3771, 0.6651], ["Zr", 0.5283, 0.7893, 0.4118], ["O", 0.0347, 0.1192, 0.5909], ["Zr", 0.8133, 0.6531, 0.2629], ["O", 0.8322, 0.7842, 0.0948], ["Sc", 0.4015, 0.8038, 0.9636], ["O", 0.3632, 0.2049, 0.2312], ["O", 0.9027, 0.6637, 0.4355], ["Sc", 0.6527, 0.9102, 0.1403], ["O", 0.9192, 0.1087, 0.0636], ["O", 0.0861, 0.8045, 0.1233], ["O", 0.7478, 0.4926, 0.3649], ["O", 0.7498, 0.3042, 0.0907], ["Sc", 0.3227, 0.352, 0.0988], ["O", 0.4539, 0.1657, 0.4733], ["O", 0.9842, 0.8378, 0.614], ["O", 0.3853, 0.7133, 0.3241], ["Zr", 0.8769, 0.473, 0.5242], ["Sc", 0.2474, 0.7315, 0.1852], ["O", 0.7891, 0.0044, 0.2243], ["Zr", 0.3013, 0.5841, 0.4341], ["O", 0.1565, 0.4063, 0.744], ["Sc", 0.8552, 0.1816, 0.5879], ["O", 0.5745, 0.7952, 0.0192], ["O", 0.9689, 0.3182, 0.1945], ["Sc", 0.7151, 0.6901, 0.9506], ["O", 0.4398, 0.8992, 0.5476], ["O", 0.3356, 0.8747, 0.1331], ["Sc", 0.3035, 0.0493, 0.5419], ["O", 0.4872, 0.8007, 0.7722], ["O", 0.3738, 0.9942, 0.9334], ["O", 0.3765, 0.5804, 0.7404], ["O", 0.606, 0.5605, 0.879], ["O", 0.6649, 0.2353, 0.2988], ["O", 0.8635, 0.5704, 0.9276], ["Sc", 0.82, 0.7281, 0.6253], ["O", 0.9528, 0.591, 0.6661], ["O", 0.1832, 0.9353, 0.4388], ["O", 0.9932, 0.8324, 0.8574], ["O", 0.5156, 0.0541, 0.1197], ["O", 0.15, 0.6489, 0.3378], ["Sc", 0.2615, 0.5635, 0.8954], ["Sc", 0.9868, 0.4562, 0.8018], ["Sc", 0.9665, 0.9436, 0.158], ["Sc", 0.9869, 0.7073, 0.0048], ["O", 0.0909, 0.0995, 0.8726], ["O", 0.7075, 0.0151, 0.9728], ["Sc", 0.6055, 0.4606, 0.5093], ["Zr", 0.6307, 0.4058, 0.2215], ["O", 0.637, 0.2357, 0.8812], ["Sc", 0.3424, 0.3948, 0.7067], ["O", 0.8569, 0.0963, 0.7634], ["Sc", 0.5485, 0.0757, 0.9326], ["O", 0.112, 0.0729, 0.1964], ["O", 0.9418, 0.319, 0.9292], ["O", 0.153, 0.4033, 0.077], ["Sc", 0.3093, 0.0535, 0.1241], ["Zr", 0.2629, 0.0979, 0.8285], ["O", 0.2597, 0.1919, 0.0083], ["Sc", 0.0826, 0.721, 0.7432], ["O", 0.7023, 0.0658, 0.5666], ["O", 0.2057, 0.191, 0.4435], ["O", 0.5052, 0.3893, 0.0946], ["O", 0.2315, 0.9605, 0.6985], ["O", 0.5201, 0.0709, 0.7402], ["O", 0.3251, 0.6409, 0.0447], ["Sc", 0.3434, 0.3047, 0.3901], ["O", 0.2939, 0.2037, 0.6778], ["O", 0.4855, 0.6335, 0.5273], ["O", 0.2492, 0.7545, 0.8368], ["Sc", 0.768, 0.9716, 0.4072], ["Sc", 0.6036, 0.9174, 0.6726], ["Sc", 0.1178, 0.3033, 0.5854], ["O", 0.2042, 0.6977, 0.5681], ["O", 0.0852, 0.5952, 0.8849], ["O", 0.9573, 0.9014, 0.3494], ["Zr", 0.0665, 0.7847, 0.4487], ["O", 0.8869, 0.1333, 0.4024], ["O", 0.7229, 0.5477, 0.1321], ["Sc", 0.0702, 0.0764, 0.3903]]}, "run_times": ["r²SCAN and HSE06 on the channel in our DFT code, 2 runs (3 to 12 atoms): 24 to 45 s each on 16 vCPUs (AMD EPYC, Intel Xeon).", "melt and quench of the film with PET-MAD, 16 runs (142 atoms): 1,875 to 2,496 s each on 4 vCPUs (AMD EPYC).", "relaxation of the sheet on the film with PET-MAD and D3, 16 runs (178 atoms): 267 to 753 s each on 4 vCPUs (AMD EPYC, Intel Xeon).", "r²SCAN+rVV10 relaxation of the stack in our DFT code, 16 runs (178 atoms): 90 to 401 s each on 16 vCPUs (AMD EPYC, Intel Xeon).", "melt, quench and vibrations of the glass with PET-MAD, on its energy's gradient, 6 runs (104 atoms): 3,271 to 3,430 s each on 4 vCPUs (AMD EPYC).", "r²SCAN relaxation of the glass in our DFT code, 6 runs (104 atoms): 71 to 165 s each on 16 vCPUs (AMD EPYC, Intel Xeon).", "levels of the glass in our DFT code, once with HSE06 and twice with dielectric-dependent PBE0, 6 runs (104 atoms): 218 to 514 s each on 16 vCPUs (AMD EPYC, Intel Xeon)."]}